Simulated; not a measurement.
{"formula": "Y3Fe7Ni2", "space_group": "R-3m", "property": "magnetocrystalline anisotropy and orbital moments", "method": {"name": "r²SCAN with spin–orbit coupling, in the projected form, by second variation, summed by tetrahedra, without the spins' canting", "program": "dft", "known_error": "On 20 ferromagnetic metals in our tests, given their measured structures and orders, it had the measured easy direction for 16 and the anisotropy constant within a factor of two for 10, but another order can reverse its sign. r²SCAN has no unique form for spins that can tilt. On 60 random magnets with small cells, in the DFT code but with smearing, older PAW data and coarser k-meshes, the spin–orbit part in its multicollinear form, which we trust less, differed from the projected form's by a median of 21%, and had the other sign for 6."}, "notes": ["The anisotropy is for 0 K, and includes the dipolar energy. We haven't tested the orbital moments against measurements.", "An element's sites are numbered as they come in the structure.", "The remaining notes are on the crystal's structure and ground state.", "r²SCAN puts the magnetic metals Cr, Fe and Co too low in energy beside many of their compounds, so one that has been made can seem unstable, most of all where that element is among its competing phases.", "r²SCAN can give a metal moments that are too large, or that the real one lacks, and can choose the wrong order."], "structure": {"cell": {"a": 5.105, "c": 24.661}, "sites": [["Y", "3a", 0, 0, 0], ["Y", "6c", 0, 0, 0.142], ["Fe", "3b", 0, 0, 0.5], ["Fe", "18h", 0.1659, 0.8341, 0.4147], ["Ni", "6c", 0, 0, 0.3322]], "relaxed_in": "r²SCAN", "starting_structure": "a calculated one from the Alexandria database"}, "values": {"anisotropy_constant_MJ_per_m3": -0.65, "anisotropy_energy_meV_per_magnetic_atom": -0.083, "easy_plane_at_right_angles_to": "c", "direction_is_clear_of_the_k_point_error": true, "field_that_turns_it_out_of_the_plane_T": 1.6, "spin_magnetisation_T": 1.01, "orbital_moments_μB": {"spins along c": {"Y1": -0.021, "Y2": -0.007, "Fe1": 0.036, "Fe2": 0.051, "Ni": 0.039}, "spins along a": {"Y1": -0.013, "Y2": -0.011, "Fe1": 0.047, "Fe2": 0.049, "Ni": 0.059}}}, "ground_state": {"method": "r²SCAN", "program": "dft", "energy_above_hull_meV_per_atom": 78, "magnetic_order": "ferrimagnetic"}, "notes_on_the_results": {"notes": ["Spin–orbit coupling is added to the collinear state by second variation. In r²SCAN the spin moments within atomic spheres are Y1 −0.31, Y2 −0.50, Fe1 2.52, Fe2 2.72, Ni 0.68 μB. The magnetic atoms are taken to be those of Fe1, Fe2 and Ni.", "The spins lie in the plane at right angles to c. Along c they cost 0.083 meV per magnetic atom more, so K = −0.65 MJ/m³, to within about 0.02 from the k-points and how they are summed.", "In meV per magnetic atom, the energy along a less that along c is made of −0.067 from spin–orbit coupling in second variation with smearing, −0.006 from removing the smearing and −0.010 from the dipolar fields between the atoms (without a sample's shape). Half the change in each element's spin–orbit energy is Y +0.008, Fe +0.000, Ni −0.074. That splits what two elements cause together equally between them, and would add up to the first part if second order were exact.", "Orbital moments are means over a site's atoms, projected on orthogonalised (Löwdin) atomic orbitals, in second variation, and positive where parallel to the atom's spin.", "As a magnet it has no easy axis, and so no magnetic hardness.", "The dipolar part is summed over the spin density of the run without spin–orbit coupling. It leaves out each atom's field on itself, taking an atom to be all the points that lie nearest to it. With touching spheres as the atoms, it would be −0.009 meV per magnetic atom, in place of −0.010.", "In its projected form, r²SCAN sees the spin density only along the direction that is being tested, so a tilt of the spins away from that direction has no exchange field. Symmetry lets the spins cant when they lie along some of these directions. The projected form leaves out the energy of that canting, which can exceed the whole anisotropy, and reverse its sign.", "The finest k-mesh has 2,048 points. The directions' energies are summed on it by tetrahedra, which have no smearing but converge more slowly with the k-mesh. The density, the spin and orbital moments and the elements' shares have a Gaussian smearing of 0.1 eV. The PAW data and the cutoff, of 561 eV, are the defaults of the DFT code."]}, "run_times": {"this_property": ["r²SCAN single point (12 atoms, 256 k-points, spin-polarised): 20 s on 4 vCPUs (Intel Xeon).", "NumPy and SciPy, dipolar sum over the spin density: 5 s on 4 vCPUs (Intel Xeon).", "r²SCAN single point with force-theorem magnetic anisotropy, continued from the converged state (12 atoms, 256 k-points, 2,048-point k-mesh for the non-self-consistent bands, spin-polarised): 3.8 min on 4 vCPUs (Intel Xeon).", "Together these used 17 vCPU-minutes."]}}